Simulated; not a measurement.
{"formula": "BaUTiO6", "space_group": "P2_1/c", "property": "band gap", "method": {"name": "HSE06, without phonons or spin–orbit coupling, but for the values that name the coupling", "program": "dft", "known_error": ""}, "notes": ["HSE06's band edges were sought on its k-mesh, at points where the ground state's bands lie at or near their edges, and where its own levels pointed to a narrower gap. So a place that symmetry doesn't fix is usually taken from those bands, and is only rough.", "The change that spin–orbit coupling makes to the gap is from HSE06 made self-consistent with it.", "HSE06's band edges weren't searched for again with the coupling, so its gap with that may really be narrower.", "Coordinates of k are in the reciprocal axes of the conventional cell."], "caution": "The crystal's structure or ground state is in some doubt; see the notes after the results.", "values": {"band_gap_eV": 3.87, "gap_type": "indirect, but nearly direct", "valence_top_at": "Γ", "conduction_bottom_at": "near k = (0.47, 0.08, −0.31)", "least_direct_gap_eV": 3.89, "least_direct_gap_at": "Γ", "band_gap_with_spin_orbit_eV": 3.51, "gap_type_with_spin_orbit": "direct, or nearly so", "least_direct_gap_with_spin_orbit_eV": 3.51}, "structure": {"cell": {"a": 6.489, "b": 8.605, "c": 10.25, "beta": 103.37}, "sites": [["Ba", "4e", 0.0374, 0.2335, 0.3418], ["U", "4e", 0.4764, 0.0178, 0.178], ["Ti", "4e", 0.3857, 0.6515, 0.951], ["O", "4e", 0.1214, 0.6613, 0.9475], ["O", "4e", 0.1861, 0.0418, 0.1271], ["O", "4e", 0.2332, 0.0099, 0.7635], ["O", "4e", 0.4169, 0.7151, 0.7774], ["O", "4e", 0.4266, 0.0612, 0.3875], ["O", "4e", 0.4903, 0.1509, 0.9868]], "relaxed_in": "r²SCAN", "starting_structure": "a measured one from the Crystallography Open Database"}, "ground_state": {"method": "r²SCAN", "program": "dft", "energy_above_hull_meV_per_atom": 0, "band_gap_eV": 2.31, "band_gap_with_spin_orbit_eV": 1.99, "magnetic_order": "none"}, "notes_on_the_results": {"notes": ["A uranyl group also absorbs light from about 2.5 eV (Skrodzki et al., 2018, Sci. Rep. 8, 11629), by an excitation within the group, which a band gap leaves out.", "The remaining notes are on the crystal's structure and ground state.", "The ground state's band edges weren't searched for again with spin–orbit coupling, so its gap with that may be too wide."]}, "run_times": {"this_property": ["HSE06 single point with band energies (36 atoms, 24 k-points, bands at 5 k-points): 7.7 min on 32 vCPUs (AMD EPYC).", "HSE06 single point with band energies (36 atoms, 12 k-points, bands at 1 k-point): 3.6 min on 16 vCPUs (AMD EPYC).", "HSE06+SOC single point with band energies (36 atoms, 12 k-points, bands at 1 k-point): 89 min on 8 vCPUs (AMD EPYC).", "Together these used 17 vCPU-hours."]}}